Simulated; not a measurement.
{"formula": "TiTa8", "space_group": "I4/mmm", "property": "orbital make-up of the electronic states", "method": {"name": "r²SCAN, with Löwdin's projections of the states", "program": "our DFT code", "known_error": "In our tests on 61 crystals, our DFT code and VASP agreed within 0.05 eV on a centre and 1 point on a share nine times in ten, but another choice of orbitals often changes a share by 10 to 60% of itself, and typically moves a centre by 0.1 eV, or by 0.3 for an early metal's d and 0.7 for a metal's p."}, "notes": ["Our DFT code projects the states on free atoms' orbitals, made orthogonal by Löwdin's method, and our own script averages over energy, so counts and shares are approximate.", "A shell's centre is the mean energy of the middle 80% of its filled states, over all its element's atoms, and its marks are the means around their 10% and 90% points. Its count includes its share of the bonds, so a formally empty shell has one too.", "Energies are from the Fermi level, and states are counted down to −17 eV. A shell may have gaps between its marks, so its centre is a mean and needn't be a level. Weight in a distant band can pull a mark far out, and the centre too.", "Densities of states are of both spins, and are converged to about 5%, except beside narrow peaks and in dips. Those at the Fermi level are averaged over about 0.1 eV, so beside a steep edge they take in its tail.", "The rest of the states lies in shells that aren't named, such as most elements' outer s, or in no orbital, as between the atoms. Most metals' empty p shells aren't projected on, so their neighbours' counts and shares take in part of that weight.", "These states are calculated without spin–orbit coupling, which would split Ta 5d.", "The remaining notes are on the crystal's structure and ground state.", "r²SCAN can give a metal moments that are too large, or that the real one lacks, and can choose the wrong order."], "caution": "The crystal's structure or ground state is in some doubt; see the notes after the results.", "structure": {"cell": {"a": 9.873, "c": 3.312}, "sites": [["Ti", "2a", 0, 0, 0], ["Ta", "8h", 0.3328, 0.3328, 0], ["Ta", "8i", 0.3325, 0, 0]], "relaxed_in": "r²SCAN", "starting_structure": "a calculated one from the Alexandria database"}, "values": {"filled_shells": {"Ti 3d": {"electrons_per_atom": 2.8, "centre_eV": -1.16, "lower_mark_eV": -3.2, "upper_mark_eV": -0.2}, "Ta 5d": {"electrons_per_atom": 4.1, "centre_eV": -1.7, "lower_mark_eV": -3.7, "upper_mark_eV": -0.3}}, "states_at_the_fermi_level_per_eV_per_atom": 1.42, "mean_states_per_eV_per_atom_in_ranges_from_the_fermi_level": {"−1.5 to 0 eV": 1.57, "−0.3 to 0 eV": 1.64, "0 to 0.3 eV": 1.14, "0 to 1.5 eV": 0.66}, "shares_at_the_fermi_level_percent": {"Ta 5d": 72, "Ti 3d": 13, "the rest": 16}, "states_at_the_fermi_level_per_eV_per_atom_of_its_element": {"Ti 3d": 1.61, "Ta 5d": 1.14}}, "ground_state": {"method": "r²SCAN", "program": "our DFT code", "energy_above_hull_meV_per_atom": 38, "magnetic_order": "antiferromagnetic", "kind_of_order_is_decided_in_this_method": false}, "notes_on_the_results": {"notes": ["Within 1.5 eV of the Fermi level the density of states, per eV and atom and averaged over about 0.1 eV, is highest (1.97) at −1.35 eV. It stays above half of that from −1.63 to +0.33 eV, which reaches beyond those 1.5 eV. Within 1.5 eV of the Fermi level it is lowest (0.22) at +1.35 eV.", "The remaining notes are on the crystal's structure and ground state.", "The magnetic order is undecided, since the lowest states are too close to rank with confidence."]}, "run_times": {"this_property": ["Our DFT code, r²SCAN single point with density of states (18 atoms, 150 k-points, 1,100-point k-mesh for the density of states, spin-polarised): 4.3 min on 16 vCPUs (AMD EPYC)."]}}